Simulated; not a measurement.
{"property": "XPS core-level shifts at a defect", "host": "monoclinic ZrO₂", "formula": "ZrO2", "space_group": "P2_1/c", "defect": "F on a site of O next to Ge on a site of Zr", "symbol": "F_O–Ge_Zr(+1)", "charge": 1, "series": ["Core-level shifts of F in monoclinic ZrO₂", "Core-level shifts of Ge in monoclinic ZrO₂", "Core-level shifts of the host's atoms around a guest on a site of O next to Ge on a site of Zr in monoclinic ZrO₂"], "method": "Every value is calculated by DFT, and not measured, in the plane-wave PAW program VASP 6.6.1. The cell has 144 sites, on a lattice from r²SCAN in our DFT code, with one mean-value k-point, a cutoff of 410 eV, a finer grid for the density than usual and the PAW files F, Ge_d_GW, O and Zr_sv. The start is the lowest state of this charge in an earlier search of many sites, shapes and spins, in r²SCAN and HSE06. Its relaxation is in the meta-GGA r²SCAN, as a closed shell. That state's bonds, charges and core levels are used to choose at most three atoms, within 5.5 Å of the defect. On that structure, r²SCAN, the screened hybrid HSE06 and the GGA PBEsol give each one's binding energy as the difference of two total energies (ΔSCF), without and with a whole core hole. Its electron leaves the cell, the valence electrons relax, and the atoms and the other core electrons are held. The hole has no spin, and there is no spin–orbit coupling. Such an energy holds a constant of the PAW file, so only its shift is given, from a reference in the same supercell. Our own code aligns each cell with the perfect one by its far atoms' core levels, and takes out the potential of a charged defect's images, as Kumagai and Oba's point charges (Phys. Rev. B 89, 195205) in the crystal's calculated static permittivity. Bader charges are from critic2, with the smooth valence density summed in the whole density's basins, so they can differ from all-electron ones. The warm-ups start from neutral atoms' density, which in a charged cell draws a harmless warning from VASP's mixer (BRMIX).", "definitions": "A positive shift is to a higher binding energy. It's that between two peaks of one sample, with one Fermi level, in the limit of few defects. A defect that moves the Fermi level also moves all the peaks together, which isn't counted. A charged defect's own potential is counted, with no screening by free carriers or by a nearby defect of the other sign. The initial-state part is from the Kohn–Sham core level in the ground state, and the screening part is the rest, which is negative where the electrons screen the hole better than at the reference. The final state is the one that an SCF with a closed shell reached, and there are no satellites, widths or intensities. Few atoms lie beside a dilute defect, so a shift doesn't show that its peak could be seen. A small v is a vacancy.", "lab_check": "This method missed its lab check, whose mark was a mean miss of 25%. On 36 shifts of a host's atom with one or two known bonds changed, r²SCAN's mean miss was 0.63 eV, or 56% of the measured shifts' mean size (59% in HSE06 and 52% in PBEsol). Of the 34 that were measured at 0.3 eV or more, it gave 33 the right sign and 1 almost no shift, but it gave the smaller shift of Si–H in silicon the wrong sign. All are lines of O, C, Si, Ge or As, so no metal's line was checked, and none was measured at a lone defect in a bulk crystal. They are of the same bond at a surface, at an interface or in a film, where its strain, screening and charge differ. Our shift was too large in 13 of the 14 where our defect was charged (mostly O–H), and too small in 15 of the 22 where it was neutral. On 6 shifts between two forms of a guest, mostly in heavily doped or implanted samples, r²SCAN's mean miss was 2.55 eV (89%), with every sign right. Most of that miss is from two shifts in SiO₂ between forms of opposite charge, which it made about 2.5 times too large.", "known_error": "In our tests in r²SCAN, a cell about twice as large moved 35 shifts at 16 charged defects by a mean 0.02 eV (1.5% of their mean size) and at most 0.08, and 12 shifts at 6 neutral ones by a mean 0.04 eV (6%) and at most 0.15, at a deep defect in silicon. A cutoff of 600 eV with harder PAW files for the light elements moved 20 shifts by a mean 0.01 eV (0.7%). Like atoms' core levels in the perfect cells differ by up to 0.04 eV, and mostly by under 0.01, so a shift of under 0.1 eV means little. Searching 61 defects again, with three times the random moves, found a lower state at 7 of their 183 stable charges (4%).", "lines": [{"line": "F 1s", "atom": "F1", "which": "the defect's own F", "neighbours_in_r²SCAN": "2 Zr at 2.20 to 2.27 Å, 1 Ge at 2.39 Å and 5 O at 2.60 to 2.80 Å", "Bader_charge_in_r²SCAN_e": -0.8, "against": "the line of F_O(+1) in the same crystal", "shift_eV": {"r²SCAN": -0.91, "HSE06": -0.94, "PBEsol": -0.89}, "agreement_between_methods": "The three methods agree on the sign. They span 0.05 eV, or 5% of their mean size.", "parts_in_r²SCAN_eV": {"initial_state": -0.7, "screening": -0.21}, "alignment_and_images_included_in_r²SCAN_eV": -0.1, "reference_sites_in_r²SCAN": [{"neighbours": "3 Zr at 2.17 to 2.30 Å and 6 O at 2.50 to 2.80 Å", "Bader_charge_e": -0.81}]}, {"line": "Ge 2p", "atom": "Ge2", "which": "the defect's own Ge", "neighbours_in_r²SCAN": "5 O at 1.83 to 1.93 Å and 1 F at 2.39 Å", "Bader_charge_in_r²SCAN_e": 2.48, "against": "the line of Ge_Zr(0) in the same crystal", "shift_eV": {"r²SCAN": 0.43, "HSE06": 0.45, "PBEsol": 0.41}, "agreement_between_methods": "The three methods agree on the sign. They span 0.04 eV, or 9% of their mean size.", "parts_in_r²SCAN_eV": {"initial_state": 0.4, "screening": 0.03}, "alignment_and_images_included_in_r²SCAN_eV": 0.16, "reference_sites_in_r²SCAN": [{"neighbours": "6 O at 1.86 to 2.18 Å", "Bader_charge_e": 2.47}]}, {"line": "Zr 3d", "atom": "Zr8", "which": "the Zr whose bonds the defect changes most, or one of several such, which is on or near a site of its own, 2.2 Å from the nearest part of the defect", "neighbours_in_r²SCAN": "6 O at 2.04 to 2.25 Å and 1 F at 2.20 Å", "Bader_charge_in_r²SCAN_e": 2.68, "against": "the line of Zr in the perfect crystal", "shift_eV": {"r²SCAN": 0.42, "HSE06": 0.44, "PBEsol": 0.4}, "agreement_between_methods": "The three methods agree on the sign. They span 0.04 eV, or 10% of their mean size.", "parts_in_r²SCAN_eV": {"initial_state": 0.39, "screening": 0.03}, "alignment_and_images_included_in_r²SCAN_eV": 0.05, "reference_sites_in_r²SCAN": [{"neighbours": "7 O at 2.05 to 2.27 Å", "Bader_charge_e": 2.67}]}], "structure_in_r²SCAN": {"shape": "One F lies on a 3-fold site of O, with 2 Zr at 2.20 to 2.27 Å, 1 Ge at 2.39 Å and 5 O at 2.60 to 2.80 Å. One Ge lies 0.49 Å from a 7-fold site of Zr, with 5 O at 1.83 to 1.93 Å and 1 F at 2.39 Å. Those two atoms are 2.39 Å apart. The site of O that holds F is of kind 2 of 2, which has 3 Zr at 2.05 to 2.16 Å in the perfect crystal.", "largest_force_eV_per_Å": 0.03, "triplet_above_the_closed_shell_at_this_structure_and_k_point_eV": 4.1, "nearest_and_most_shifted_atoms": {"columns": "atom, x, y and z (Å from the defect's middle), Bader charge (e), and initial-state shift (eV; F 1s, Ge 2p, O 1s and Zr 3d) from its own site in the perfect crystal, or for one of the defect's own atoms from its reference", "rows": ["F1 -0.594 -0.890 0.530 -0.80 -0.70", "Ge2 0.595 0.891 -0.530 +2.48 +0.40", "O3 -1.067 1.667 -0.486 -1.29 +0.54", "O4 1.598 2.149 -1.467 -1.36 +0.65", "O5 1.236 1.783 1.021 -1.32 +0.49", "O6 -0.186 -0.026 -2.011 -1.29 +0.51", "O7 1.980 -0.378 -0.983 -1.33 +0.42", "Zr8 -2.419 -2.081 0.243 +2.68 +0.39", "Zr9 0.156 -1.638 2.537 +2.68 +0.08", "O10 -1.582 -2.719 2.096 -1.31 +0.14", "O11 1.764 -0.701 1.680 -1.29 -0.41", "O12 -1.078 -0.136 3.179 -1.30 +0.11", "O13 -1.154 -3.503 -0.492 -1.30 +0.20", "O14 -3.006 -0.565 -1.144 -1.36 +0.21", "O15 1.192 -3.206 1.253 -1.35 +0.09", "O16 -3.444 -0.503 1.471 -1.36 +0.17", "O17 -3.443 2.119 -1.373 -1.36 +0.31"]}, "references": {"F_O(+1)": "One F lies on a 3-fold site of O, with 3 Zr at 2.17 to 2.30 Å and 6 O at 2.50 to 2.80 Å. The site of O that holds F is of kind 2 of 2, which has 3 Zr at 2.05 to 2.16 Å in the perfect crystal.", "Ge_Zr(0)": "One Ge lies on a 7-fold site of Zr, with 6 O at 1.86 to 2.18 Å."}, "primitive_cell_Å": ["5.1534 0.0000 -0.0098", "0.0000 5.2249 0.0000", "-0.8617 0.0000 5.2606"], "supercell_matrix": [[-1, -2, -1], [1, -2, 1], [-2, 1, 1]], "nearest_image_Å": 12.5}, "run_times": ["r²SCAN relaxation in VASP, with core levels and a triplet's single point, 3 runs (144 atoms): 1,026 to 1,751 s each on 16 vCPUs (AMD EPYC).", "r²SCAN relaxation of the perfect cell in VASP, with core levels (144 atoms): 244 s on 16 vCPUs (Intel Xeon).", "r²SCAN single point in VASP, and its Bader charges in critic2, 4 runs (144 atoms): 326 to 491 s each on 16 vCPUs (AMD EPYC, Intel Xeon).", "r²SCAN single points without a core hole and with each, in VASP, from a semilocal warm-up, 5 runs (144 atoms): 432 to 683 s each on 16 vCPUs (AMD EPYC, Intel Xeon).", "HSE06 single point without a core hole, in VASP, from a semilocal warm-up, 4 runs (144 atoms): 681 to 1,757 s each on 16 vCPUs (AMD EPYC, Intel Xeon).", "HSE06 single point with a core hole, in VASP, from a semilocal warm-up, 8 runs (144 atoms): 877 to 1,480 s each on 16 vCPUs (AMD EPYC, Intel Xeon).", "PBEsol single points without a core hole and with each, in VASP, from a semilocal warm-up, 5 runs (144 atoms): 218 to 465 s each on 16 vCPUs (AMD EPYC).", "PBEsol single point without a core hole, in VASP, from a semilocal warm-up (144 atoms): 203 s on 16 vCPUs (AMD EPYC)."]}